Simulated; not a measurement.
{"formula": "K3ScSb2", "space_group": "Ibam", "property": "Mössbauer parameters", "of": {"nucleus": "121Sb"}, "method": {"name": "r²SCAN+rVV10", "program": "dft", "known_error": "In our tests its isomer shifts missed 16 measured ones by 0.5 mm/s on average, and its quadrupole couplings missed 83 measured ones of various elements, three of them Sb's, by 10% in the median."}, "notes": ["The parameters are for atoms at rest. Velocities are for the γ ray of 37.13 keV. The coupling is eQVzz, for the ground level's tabulated quadrupole moment Q of −543 mb (Stone, IAEA, INDC(NDS)-0833, 2021).", "The isomer shift is against InSb, from the density at the nucleus by a straight line that is fitted to the measured shifts of 16 sites. In our tests that line put InSb itself at +0.47 mm/s, and not at zero. How well it ranks similar crystals hasn't been tested.", "Spin–orbit coupling is left out, which can move the gradients at and beside Sb. In our tests it moved some heavy elements' by next to nothing, and Bi's in Bi₂Se₃ by over half.", "The remaining notes are on the crystal's structure and ground state.", "The gap in r²SCAN+rVV10 is typically 20 to 30% too narrow, by our tests."], "structure": {"cell": {"a": 8.259, "b": 15.762, "c": 7.222}, "sites": [["K", "4a", 0, 0, 0.25], ["K", "8j", 0.2102, 0.3168, 0], ["Sc", "4b", 0.5, 0, 0.25], ["Sb", "8j", 0.1934, 0.5998, 0]], "relaxed_in": "r²SCAN+rVV10", "starting_structure": "a calculated one from the Alexandria database"}, "values": {"sites": {"Sb": {"isomer_shift_mm_per_s": 1.19, "quadrupole_coupling_mm_per_s": -2.62, "Vzz_1e21_V_per_m2": 5.99, "asymmetry": 0.23, "Vzz_axis": "at 82° to its shortest bond (to Sc)"}}}, "ground_state": {"method": "r²SCAN+rVV10", "program": "dft", "energy_above_hull_meV_per_atom": 0, "magnetic_order": "none"}, "notes_on_the_results": {"notes": ["By Löwdin's projections, Sb's valence shell holds 1.70 s and 4.54 p electrons, of which the p orbital along the axis of Vzz holds 1.52 electrons, and the two across it 1.51 each on average. These counts move charge from anions to cations, so they compare only between sites with like neighbours, and to about 0.03 electron. In our tests an imbalance of under 0.2 electron followed the gradient poorly. In a few test crystals an s electron was worth about −19 mm/s of shift, and a p electron +1."]}, "run_times": {"this_property": ["r²SCAN+rVV10 single point with electric field gradients (12 atoms, 75 k-points): 69 s on 4 vCPUs (Intel Xeon).", "r²SCAN+rVV10 single point (12 atoms, 75 k-points): 55 s on 4 vCPUs (Intel Xeon).", "Together these used 8.3 vCPU-minutes."]}}